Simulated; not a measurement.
{"formula": "CaMg4Pd", "space_group": "Pmma", "property": "orbital make-up of the electronic states", "method": {"name": "r²SCAN, with Löwdin's projections of the states", "program": "our DFT code", "known_error": "In our tests on 61 crystals, our DFT code and VASP agreed within 0.05 eV on a centre and 1 point on a share nine times in ten, but another choice of orbitals often changes a share by 10 to 60% of itself, and typically moves a centre by 0.1 eV, or by 0.3 for an early metal's d and 0.7 for a metal's p."}, "notes": ["Our DFT code projects the states on free atoms' orbitals, made orthogonal by Löwdin's method, and our own script averages over energy, so counts and shares are approximate.", "A shell's centre is the mean energy of the middle 80% of its filled states, over all its element's atoms, and its marks are the means around their 10% and 90% points. Its count includes its share of the bonds, so a formally empty shell has one too.", "Energies are from the Fermi level, and states are counted down to −12 eV. A shell may have gaps between its marks, so its centre is a mean and needn't be a level. Weight in a distant band can pull a mark far out, and the centre too.", "Densities of states are of both spins, and are converged to about 5%, except beside narrow peaks and in dips. Those at the Fermi level are averaged over about 0.1 eV, so beside a steep edge they take in its tail.", "The empty d shell of Ca is projected on for the shares, and not for the counts.", "The d shell of Ca is wide enough to take in part of the neighbours' states, so its weight at the Fermi level can be too high."], "caution": "Some of these results are doubtful; see the notes after them.", "values": {"filled_shells": {"Pd 4d": {"electrons_per_atom": 9.7, "centre_eV": -3.34, "lower_mark_eV": -3.9, "upper_mark_eV": -2.5}}, "states_at_the_fermi_level_per_eV_per_atom": 0.48, "mean_states_per_eV_per_atom_in_ranges_from_the_fermi_level": {"−1.5 to 0 eV": 0.43, "−0.3 to 0 eV": 0.5, "0 to 0.3 eV": 0.47, "0 to 1.5 eV": 0.41}, "shares_at_the_fermi_level_percent": {"Ca 3d": 25, "Pd 4d": 3, "the rest": 72}, "states_at_the_fermi_level_per_eV_per_atom_of_its_element": {"Ca 3d": 0.71, "Pd 4d": 0.096}}, "structure": {"cell": {"a": 8.812, "b": 4.195, "c": 7.623}, "sites": [["Ca", "2e", 0.25, 0, 0.4059], ["Mg", "2a", 0, 0, 0], ["Mg", "2f", 0.25, 0.5, 0.0433], ["Mg", "4j", 0.0651, 0.5, 0.6997], ["Pd", "2e", 0.25, 0, 0.8027]], "relaxed_in": "r²SCAN", "starting_structure": "a calculated one from the Alexandria database"}, "ground_state": {"method": "r²SCAN", "program": "our DFT code", "energy_above_hull_meV_per_atom": 11, "magnetic_order": "none"}, "notes_on_the_results": {"notes": ["Within 1.5 eV of the Fermi level the density of states, per eV and atom and averaged over about 0.1 eV, is highest (0.52) at −0.30 eV. Within 1.5 eV of the Fermi level it is lowest (0.32) at +1.35 eV.", "The rest of the states lies in shells that aren't named, such as most elements' outer s, or in no orbital, as between the atoms. At the Fermi level it is so large that the named shells are a poor description. Most metals' empty p shells aren't projected on, so their neighbours' counts and shares take in part of that weight."]}, "run_times": {"this_property": ["Our DFT code, r²SCAN single point with density of states, 2 runs (12 atoms, 180 k-points, 1,152-point k-mesh for the density of states): 26 to 28 s each on 16 vCPUs (AMD EPYC).", "Of these, the runs added for the analysis of the shells (methods run: r²SCAN) used 6.9 vCPU-minutes.", "Of these, the runs added for the analysis of the Fermi level (methods run: r²SCAN) used 7.5 vCPU-minutes.", "A calculation may also rest on runs that weren't added for it."]}}